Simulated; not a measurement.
{"formula": "Cu2HgF4", "space_group": "C2/c", "property": "Bader charges", "method": {"name": "r²SCAN, with Bader's analysis of the density", "program": "our DFT code", "known_error": "In our tests on over 100 crystals, our DFT code's and VASP's mean charges of an element differed by 0.01 e in the median, and by about 0.3 e at most, in perchlorates, where our DFT code's match a calculation with all the electrons."}, "notes": ["A Bader charge is not an oxidation state: in a salt it's usually smaller, and in an alloy it also counts how the atoms share the space.", "Our own script averages the atoms' charges, and gives any maximum of the density on a bond between two like atoms of a non-metal or metalloid to those atoms.", "Electrons between the atoms, as in an electride, count as an atom's unless the density has a maximum there.", "The values leave out spin–orbit coupling.", "The remaining notes are on the crystal's structure and ground state.", "Without a U, r²SCAN can turn an insulating oxide or halide with moments into a metal.", "r²SCAN can give a metal moments that are too large, or that the real one lacks, and can choose the wrong order."], "caution": "The crystal's structure or ground state is in some doubt; see the notes after the results.", "structure": {"cell": {"a": 9.709, "b": 8.811, "c": 5.525, "beta": 115.82}, "sites": [["Cu", "4a", 0, 0, 0], ["Cu", "4c", 0.25, 0.25, 0], ["Hg", "4e", 0, 0.4833, 0.25], ["F", "8f", 0.0909, 0.1958, 0.0946], ["F", "8f", 0.1888, 0.0881, 0.7461]], "relaxed_in": "r²SCAN", "starting_structure": "a calculated one from the Alexandria database"}, "values": {"mean_charges_e": {"Cu": 1.26, "Hg": 0.33, "F": -0.71}, "mean_basin_volumes_Å3": {"Cu": 11.0, "Hg": 28.5, "F": 13.8}}, "ground_state": {"method": "r²SCAN", "program": "our DFT code", "energy_above_hull_meV_per_atom": 76, "magnetic_order": "ferromagnetic", "kind_of_order_is_decided_in_this_method": false}, "notes_on_the_results": {"notes": ["The remaining notes are on the crystal's structure and ground state.", "The magnetic order is undecided, since the lowest states are too close to rank with confidence."]}, "run_times": {"this_property": ["Our DFT code, r²SCAN single point with Bader charges (14 atoms, 490 k-points, spin-polarised): 82 s on 16 vCPUs (Intel Xeon)."]}}